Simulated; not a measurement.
{"formula": "BaAu2Sb2", "space_group": "P2_1/m", "property": "Bader charges", "method": {"name": "r²SCAN+rVV10, with Bader's analysis of the density", "program": "our DFT code", "known_error": "In our tests on over 100 crystals, our DFT code's and VASP's mean charges of an element differed by 0.01 e in the median, and by about 0.3 e at most, in perchlorates, where our DFT code's match a calculation with all the electrons."}, "notes": ["Sites are numbered by element in the order of the structure's list, and are given only where an element's atoms differ by 0.05 e or more.", "A Bader charge is not an oxidation state: in a salt it's usually smaller, and in an alloy it also counts how the atoms share the space.", "Our own script averages the atoms' charges, and gives any maximum of the density on a bond between two like atoms of a non-metal or metalloid to those atoms.", "Electrons between the atoms, as in an electride, count as an atom's unless the density has a maximum there.", "The values leave out spin–orbit coupling."], "structure": {"cell": {"a": 4.939, "b": 4.823, "c": 11.026, "beta": 91.2}, "sites": [["Ba", "2e", 0.2395, 0.25, 0.2443], ["Au", "2e", 0.2461, 0.25, 0.6309], ["Au", "2e", 0.8108, 0.25, 0.0023], ["Sb", "2e", 0.3034, 0.25, 0.8761], ["Sb", "2e", 0.7455, 0.25, 0.5008]], "relaxed_in": "r²SCAN+rVV10", "starting_structure": "a calculated one from the Materials Project"}, "values": {"mean_charges_e": {"Ba": 1.34, "Au": -0.72, "Sb": 0.05}, "charges_of_unlike_sites_e": {"Au1": -0.82, "Au2": -0.63}, "mean_basin_volumes_Å3": {"Ba": 26.7, "Au": 25.8, "Sb": 26.5}}, "ground_state": {"method": "r²SCAN+rVV10", "program": "our DFT code", "energy_above_hull_meV_per_atom": 0, "magnetic_order": "none"}, "run_times": {"this_property": ["Our DFT code, r²SCAN+rVV10 single point with Bader charges (10 atoms, 360 k-points): 12 s on 16 vCPUs (AMD EPYC)."]}}